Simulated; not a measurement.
{"formula": "CuNbS3", "space_group": "Pnma", "property": "point defect", "of": {"defect": "Nb on Cu's site"}, "method": {"name": "DD-RSH-CAM supercell at one k-point, with the atoms held where r²SCAN left them after a search in PBEsol, and corrected for its size", "program": "VASP 6.6.1, with our DFT code for the band gap and the permittivities, and pydefect 0.10.1 for the correction"}, "notes": ["Charges from +4 to 0 were calculated, in a supercell of 60 atoms whose images lie 9.5 Å apart. There, at one mean-value k-point, away from Γ, VASP relaxed 21 defect structures with PBEsol, and then, with r²SCAN, the best at each charge that the defect held. A relaxation stops, often at its first step in the second functional, once it is predicted to gain under 4 meV more in the first or 8 meV in the second, and that gain is counted. One that runs out of steps may have up to 50 meV left. The size correction (after Kumagai and Oba) uses a static permittivity of 9 to 55 by axis, from our DFT code's perturbation theory with r²SCAN. That functional gives this crystal a direct gap of only 0.54 eV, so the permittivity is a rough one, from a coarse k-mesh that avoids the points of high symmetry.", "Only the nearest neighbours are listed, so longer bonds may be left out.", "The remaining notes are on the crystal's structure and ground state.", "r²SCAN puts Cu's and Ag's filled d levels too high, so such a compound's gap is typically 0.6 to 1.1 eV too narrow, and can close."], "caution": "Some of these results are doubtful; see the notes after them.", "structure": {"cell": {"a": 9.542, "b": 3.512, "c": 11.926}, "sites": [["Cu", "4c", 0.2287, 0.25, 0.2132], ["Nb", "4c", 0.3944, 0.25, 0.8657], ["S", "4c", 0.277, 0.25, 0.3988], ["S", "4c", 0.4182, 0.25, 0.0986], ["S", "4c", 0.4157, 0.25, 0.6748]], "relaxed_in": "r²SCAN", "starting_structure": "a calculated one from the Open Quantum Materials Database"}, "values": {"host_band_gap_eV": 1.02, "stable_charges": [3, 1, 0], "further_charges_may_be_stable": true, "transition_levels": [{"charges": "+3/+1", "above_valence_band_eV": 0.53, "below_conduction_band_eV": 0.49}, {"charges": "+1/0", "above_valence_band_eV": 0.75, "below_conduction_band_eV": 0.27}]}, "ground_state": {"method": "r²SCAN", "program": "our DFT code", "energy_above_hull_meV_per_atom": 0, "magnetic_order": "none"}, "notes_on_the_results": {"notes": ["Those differ slightly, which adds to the error of any difference between the runs, and can by itself fail a check.", "VASP then ran DD-RSH-CAM on four of the defect's structures and on the perfect cell, with the atoms held. Those are the states that were stable in r²SCAN or might become so, with any other spin that lay lowest in PBEsol but that neither of the two could hold, and the hybrid hasn't tested any other charge. The valence-band top is the perfect cell's highest level, moved by r²SCAN's step from its k-point to the true top, and the gap of 1.0 eV is DD-RSH-CAM's by our DFT code. DD-RSH-CAM's share of exact exchange falls from 100% at short range to 8% at long range, which is the inverse of the crystal's electronic permittivity, and is half way between at 0.4 Å. Where a band edge is made of d levels whose shell isn't full, DD-RSH-CAM's gap can be far too wide: by 1 to 3 eV in the monoxides from MnO to NiO (Liu et al., 2020, J. Phys.: Condens. Matter 32, 015502). In our tests it is 0.7 eV too wide in TiO₂, whose shell is empty, and in LiCoO₂, whose cobalt has no moment, it is 6.5 eV where HSE06 gives 4.2. In our tests DD-RSH-CAM gives Cu₂O its measured gap, but makes those of CuCl, CuBr and CuI 0.5 to 0.8 eV too wide.", "As the Fermi level rises through the gap, the defect's charge goes from +3 to +1, then 0. (+3/+1) lies 0.53 eV above the valence-band top and 0.49 eV below the conduction-band bottom. It takes more than one electron at once, but there the charge +2 lies 0.08 eV higher, so near that a negative U isn't shown. (+1/0) lies 0.75 eV above the valence-band top and 0.27 eV below the conduction-band bottom. No negative state was found to be stable in the gap.", "Counting from the valence-band top, the study from r²SCAN's energies, in HSE06's gap of 1.0 eV, has (+3/+1) at 0.61 eV; (+1/0) at 0.80 eV. That puts (+3/+1) 0.40 eV and (+1/0) 0.22 eV below HSE06's conduction-band bottom.", "At a charge of +3, with one unpaired electron and 81% of the atoms' spin on three Nb, it has 4 S at 2.26 to 2.36 Å, where Cu had 4 S at 2.27 Å. At a charge of +1, with one unpaired electron and 85% of the atoms' spin on three Nb, it has 4 S at 2.33 to 2.42 Å, where Cu had 4 S at 2.27 Å. At a charge of 0, it has 4 S at 2.33 to 2.46 Å and 2 Nb at 2.80 Å, where Cu had 4 S at 2.27 Å and 2 Nb at 2.79 Å.", "At a charge of +2, DD-RSH-CAM leaves a force of 0.7 eV/Å, net of any in the perfect cell, on an atom of a localised state that misses being stable by 0.08 eV, so that state might gain up to some tenths of an eV by relaxing.", "Where Nb has a partly filled d or f shell, its levels are less sure, since its structures and spins come from semilocal functionals, and a hybrid too can misplace such a shell. No run was made at a negative charge, since the search stops where PBEsol shows no level of the defect's own for more electrons, so such a state isn't ruled out."], "on_the_method": {"known_error": "This sort of defect wasn't checked systematically, but donors' levels deeper than 0.1 eV were 0.4 eV from measured ones on average, and anion vacancies' 0.2 eV."}}, "run_times": {"this_property": ["Our DFT code, r²SCAN DFPT permittivity and Born charges with their ground state (20 atoms, 96 k-points, 420-point k-mesh for the density and further k-points of its own for the field's response): 3.9 min on 16 vCPUs (Intel Xeon).", "Our DFT code, RPA@r²SCAN dielectric matrix at one q-point with its ground state (20 atoms, 3 k-points, 1,667 empty bands, 150 eV screening cutoff): 33 s on 16 vCPUs (AMD EPYC).", "Our DFT code, DD-RSH-CAM single point (20 atoms, 48 k-points): 74 s on 32 vCPUs (AMD EPYC).", "Our DFT code, DD-RSH-CAM's screened stand-in single point with band energies (20 atoms, 48 k-points, bands at 3 k-points): 5.6 min on 32 vCPUs (Intel Xeon).", "Our DFT code, r²SCAN single point (20 atoms, 24 k-points): 18 s on 4 vCPUs (Intel Xeon).", "Our DFT code, HSE06 single point with band energies (20 atoms, 48 k-points, bands at 3 k-points): 2.5 min on 32 vCPUs (Intel Xeon).", "Our DFT code, r²SCAN single point with band energies (20 atoms, 48 k-points, bands at 4 k-points): 21 s on 4 vCPUs (Intel Xeon).", "Our DFT code, r²SCAN DFPT permittivity and Born charges with their ground state (20 atoms, 24 k-points): 5.8 min on 16 vCPUs (Intel Xeon).", "Our DFT code, r²SCAN DFPT Γ-point phonons with their ground state (20 atoms, 24 k-points): 45 min on 16 vCPUs (Intel Xeon).", "pydefect, finite-size charge corrections, 25 runs: 2 to 4 s each on 4 vCPUs (AMD EPYC), summing to 59 s.", "Its runs, timed or not, include those on the perfect crystal, and the semilocal search for the defect's structures."]}}